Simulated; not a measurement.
{"step": "SiH2F* → SiH2* + F*", "face": "W(110)", "about": "Part of a network of reactions for the thermal atomic layer deposition of W on itself. The slab was cut from the crystal at rev-vdW-DF2's lattice (a = 3.172 Å), and is 6.7 Å thick, with its lowest 50% of atoms held. In rev-vdW-DF2's tests of this slab with Cl, CO and an adatom, a finer k-mesh than the energies' moved an energy of adsorption by up to 0.04 eV (2.1%), a wider cell (where the site was the same) by 0.010 eV (0.5%), and more held layers by 0.02 eV (0.8%), where the percentages are of those energies' mean size.", "method": "Plane-wave PAW DFT in our DFT code. rev-vdW-DF2 made the structures and vibrations, from starts that learned potentials proposed, and r²SCAN+rVV10, optB88-vdW and RPBE are single points on those structures. optB88-vdW is close kin to rev-vdW-DF2, so their agreement shows little, and RPBE has no dispersion, so it binds large fragments too weakly. A star marks what is adsorbed. Each fragment is alone in its cell on a clean face, where a film that grows is crowded and rough. Energies are electronic, with no zero-point energy unless they say so. The slab is W64, with its lowest 32 atoms held, in a cell of 1.14 nm² by 22.5 Å, with a dipole correction. Its k-mesh is 3×3 for structures and 3×3 for energies, which are extrapolated from a Gaussian smearing of 0.2 eV. Each energy had a search for lower electronic states. rev-vdW-DF2's also tested for a magnet, and the other methods have spin only where it found one. Wavenumbers are with the slab held still, so by the reduced mass the stretch of a bond to one of its atoms is too low, by up to about half where that atom is much the lighter. Reactants and products are each at their lowest found, and apart, from runs that aren't among those timed here. Atoms count as bonded within 1.22 times the sum of their covalent radii plus 0.1 Å, and hollows of different stacking aren't told apart.", "search": "The learned potential PET-MAD began 18 scans and 40 guesses with the bonds half made, and refined the lowest, which it also tried at 24 other places. Another learned potential climbed from 32 copies of the lowest tops. DFT tried 2 of the lowest paths, and a lower one may exist. Moves between sites and conformers are taken to be faster than the step. One calculator jumped between all these structures, which is the likely cause of any warning on its trajectory's energy.", "known_errors": ["Against 15 barriers of small molecules on Ru, Rh, Ir and NiAl, derived from measurements (three are those of functionals that match molecular beams, one of them RPBE), the mean absolute error was 0.41 eV (46% of the mean size) in rev-vdW-DF2, 0.50 (55%) in r²SCAN+rVV10, 0.35 (39%) in optB88-vdW and 0.16 (18%) in RPBE. On average rev-vdW-DF2 put the 7 from the gas 0.56 eV (77%) too low, the 5 splittings on the surface 0.29 eV (31%) too low and the 3 recombinations 0.28 eV (22%) too high. In rev-vdW-DF2, 29 differences between them of over 0.2 eV (0.87 on average) were 58% off, and 86% had the right sign. So rev-vdW-DF2 missed our pass mark (0.2 eV and 25%, with differences under 50% off and 85% right in sign). RPBE met it. Trends between faces are barely tested. No measured case had a halogen, a precursor or a large ligand, or was on Mo or a silicide.", "A random 162 steps were searched again on PET-MAD alone, about three times as hard and from another seed. In rev-vdW-DF2 its top was over 0.1 eV lower (about 14% of a typical barrier) in 24, and that much higher in 11. Only 10 of the lower ones were converged saddles that lead to the products, and those were at most 0.5 eV lower.", "As a test of the program alone, VASP made r²SCAN+rVV10 single points on the same structures for 1099 steps of smaller fragments without spin. Its barriers differed from our DFT code's by a mean 0.004 eV (0.6% of their mean size), and by at most 0.03."], "outcome": "The top is a saddle that was converged on DFT's forces, with a negative curvature along its mode. DFT relaxations from its two sides gave the structures before and after it. Those could stop at 0.05 eV/Å, so either may be a shelf and no true minimum.", "top_above_the_reactants_eV": {"rev-vdW-DF2": 0.71, "r²SCAN+rVV10": 0.8, "optB88-vdW": 0.66, "RPBE": 0.77, "range": "0.14 eV, 19% of their mean size (0.14 eV without RPBE)"}, "reaction_energy_eV": {"rev-vdW-DF2": 0.27, "r²SCAN+rVV10": 0.27, "optB88-vdW": 0.23, "RPBE": 0.38, "range": "0.15 eV, 52% of their mean size (0.04 eV without RPBE)", "signs": "agree"}, "rates": {"about": "By transition-state theory, at kT/h over the highest in free energy of the top and the two sides, with no tunnelling, diffusion or count of equivalent paths. Where two fragments meet, a constant is per site, and is to be multiplied by both coverages. The adsorbate's atoms vibrate harmonically on a rigid slab, with imaginary modes and those under 50 cm⁻¹ raised to that, which understates the entropy of what is loosely bound.", "°C": [200, 300, 400], "forward": {"rev-vdW-DF2_zero_point_change_to_the_top_eV": -0.01, "rev-vdW-DF2_prefactor_over_the_top_at_300_°C_per_s": "4.9e+12", "log10_rate_constant_per_s": {"rev-vdW-DF2": [5.3, 6.6, 7.5], "r²SCAN+rVV10": [4.3, 5.8, 6.9], "optB88-vdW": [5.7, 7.0, 7.9], "RPBE": [4.5, 6.0, 7.0], "range": [1.4, 1.2, 1.0], "range_without_RPBE": [1.4, 1.2, 1.0]}}, "backward": {"rev-vdW-DF2_zero_point_change_to_the_top_eV": 0.02, "rev-vdW-DF2_prefactor_over_the_top_at_300_°C_per_s": "1.0e+12", "log10_rate_constant_per_s": {"rev-vdW-DF2": [7.2, 8.0, 8.6], "r²SCAN+rVV10": [6.2, 7.2, 7.9], "optB88-vdW": [7.3, 8.1, 8.6], "RPBE": [7.6, 8.3, 8.9], "range": [1.4, 1.1, 1.0], "range_without_RPBE": [1.1, 0.9, 0.7]}}}, "in_rev-vdW-DF2": {"apart": {"SiH2F*": "Si to 3 W; H to 1 W (×2)", "F*": "F to 2 W", "SiH2*": "Si to 4 W; H to 1 W"}, "along_the_path": {"before": {"eV_against_the_top_on_the_structures_mesh": -0.19, "parting_F1–Si2_Å": 1.73, "bonded": "F to 1 W; Si to 3 W; H to 1 W"}, "top": {"eV_against_the_top_on_the_structures_mesh": 0.0, "parting_F1–Si2_Å": 2.19, "bonded": "F to 1 W; Si to 4 W; H to 1 W"}, "after": {"eV_against_the_top_on_the_structures_mesh": -0.25, "parting_F1–Si2_Å": 3.12, "bonded": "F to 1 W; Si to 4 W; H to 1 W"}}, "at_the_top": {"bonds_to_the_slab_Å": {"F1–W(s)": [2.04], "Si2–W(s)": [2.46, 2.52, 2.84, 2.94], "H3–W(s)": [1.83]}, "own_bonds_Å": {"F1–Si2": 2.19, "Si2–H3": 1.72, "Si2–H4": 1.49}, "bader_charge_e": -0.79, "bader_charges_e": {"F1": -0.73, "Si2": 1.06, "H3": -0.52, "H4": -0.6}, "work_function_eV": {"clean": 5.02, "with_it": 5.04}, "d_band_centre_of_the_bonded_atoms_when_clean_eV": 0.0, "largest_move_of_a_slab_atom_Å": 0.18, "wavenumbers_cm-1": "200i 124 157 228 342 416 448 568 621 1050 1590 2143", "structure_Å": "F1 0.00 0.00 2.21; Si2 1.69 -1.36 1.90; H3 2.49 0.17 1.84; H4 1.81 -1.49 3.38; W(s) -0.13 -0.02 0.17; W(s) 0.80 -2.66 0.01; W(s) 3.58 -2.63 0.05; W(s) 2.70 0.00 0.03"}}, "run_times": ["a search for a fragment's poses with the learned potential PET-MAD (68 atoms): 126 s on 16 vCPUs (AMD EPYC).", "a search for a step's saddles with the learned potential PET-MAD (68 atoms): 1,192 s on 16 vCPUs (AMD EPYC).", "rev-vdW-DF2 search for a saddle and its ends in our DFT code, with the learned potential PET-MAD choosing the steps (68 atoms): 640 s on 16 vCPUs (AMD EPYC).", "rev-vdW-DF2 relaxation of a slab in our DFT code (64 atoms): 78 s on 16 vCPUs (Intel Xeon).", "rev-vdW-DF2 single point on a slab in our DFT code, with a search for lower electronic states, 3 runs (64 to 68 atoms): 35 to 748 s each on 16 vCPUs (AMD EPYC, Intel Xeon).", "r²SCAN+rVV10 single point on a slab in our DFT code, with a search for lower electronic states, 2 runs (64 to 68 atoms): 181 to 196 s each on 16 vCPUs (Intel Xeon).", "optB88-vdW single point on a slab in our DFT code, with a search for lower electronic states, 2 runs (64 to 68 atoms): 75 to 178 s each on 16 vCPUs (AMD EPYC, Intel Xeon).", "RPBE single point on a slab in our DFT code, with a search for lower electronic states, 2 runs (64 to 68 atoms): 36 to 195 s each on 16 vCPUs (AMD EPYC, Intel Xeon).", "searches for saddles and their ends with a learned potential, and not DFT (68 atoms): 11 s on one shared H100.", "rev-vdW-DF2 force constants of an adsorbate by finite differences in our DFT code (68 atoms): 504 s on 16 vCPUs (AMD EPYC)."]}